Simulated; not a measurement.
{"formula": "Mn2O(BO3)", "space_group": "P2_1/c", "property": "altermagnetism and spin splitting", "method": {"name": "r²SCAN+U (U = 1.7 eV on Mn)", "program": "dft", "known_error": "Its classing of a given order agreed with a second analysis for all 137 antiferromagnets in our tests, so it is as sure as the calculated order and structure."}, "notes": ["These values belong to the calculated collinear order, which may well not be the real one, and another order would have others.", "The remaining notes are on the crystal's structure and ground state.", "In our tests on oxides, the gap in r²SCAN with a U missed measured ones by 0.5 eV on average, and was about as often too wide as too narrow.", "r²SCAN+U can choose the wrong magnetic order, or give one to a crystal that really has none."], "values": {"is_altermagnet": false, "largest_spin_moment_within_a_sphere_μB": 4.16, "best_other_order_less_best_altermagnet_meV_per_magnetic_atom": -12}, "structure": {"cell": {"a": 3.262, "b": 9.521, "c": 9.802, "beta": 108.49}, "sites": [["Mn", "4e", 0.104, 0.0976, 0.3256], ["Mn", "4e", 0.2796, 0.6161, 0.56], ["B", "4e", 0.4397, 0.1714, 0.6355], ["O", "4e", 0.1052, 0.5115, 0.3869], ["O", "4e", 0.3665, 0.2459, 0.5083], ["O", "4e", 0.3548, 0.0322, 0.6288], ["O", "4e", 0.4081, 0.739, 0.7324]], "relaxed_in": "r²SCAN+U (U = 1.7 eV on Mn)", "starting_structure": "a calculated one from the Materials Project"}, "ground_state": {"method": "r²SCAN+U", "program": "dft", "energy_above_hull_meV_per_atom": 0, "magnetic_order": "antiferromagnetic"}, "notes_on_the_results": {"notes": ["In the calculated order, spins are opposed in all of the Mn2–Mn2 pairs at 2.87 Å and in all at 3.07 Å. An element's sites are numbered as they come in the structure. The real crystal's pattern can be another.", "It isn't an altermagnet, since an inversion takes one spin's atoms to the other's, which makes the two spins' bands the same at every k-point. Of the orders that were searched, the best altermagnet lies 12 meV per Mn higher. That compares the best order of each sort on the structure and k-points of the search's rougher runs, and so leaves out what each gains by relaxing."]}}